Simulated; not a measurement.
{"formula": "Sn2Ta2O7", "space_group": "Fd-3m", "property": "an insulator's band gap by Slater's half-occupation idea, a semilocal stand-in for GW", "method": {"name": "the DFT-1/2 method, starting from the crystal as relaxed in r²SCAN", "program": "VASP 6.6.1; Quantum ESPRESSO 7.5 for the free atoms' tabulated potentials", "run_in": "PBEsol-1/2", "in_general": "Ferreira, Marques and Teles's method (2008) adds to PBEsol the change in an atom's potential on losing half an electron, cut off to give the widest gap. It is self-consistent, without spin–orbit coupling. Quantum ESPRESSO's atomic code gives that change in the potential, and VASP the levels. Our own scripts trim the change, add it to the PAW data, choose the shells and radii, and find the band edges.", "caveats": ["Its base functional and its rule for d shells were kept here partly because the alternatives overshot measured gaps further, and this crystal may have been among those compared."]}, "structure": {"origin_choice": 2, "cell": {"a": 10.629}, "sites": [["Sn", "16c", 0, 0, 0], ["Ta", "16d", 0.5, 0.5, 0.5], ["O", "8a", 0.125, 0.125, 0.125], ["O", "48f", 0.4377, 0.125, 0.125]], "relaxed_in": "r²SCAN", "starting_structure": "a calculated one from the Materials Project"}, "values": {"band_gap_in_PBEsol-1/2_in_eV": 3.32, "excess_of_the_least_direct_gap_over_the_band_gap_in_PBEsol-1/2_in_eV": 0.03}, "notes_on_the_results": {"notes": ["Band gap in PBEsol-1/2, by VASP, on the structure that r²SCAN gave: 3.32 eV, indirect, from X to Γ. The least direct gap is 3.34 eV, at L.", "In plain PBEsol, the valence top's projection on the atoms' orbitals is 54% O p and 35% Sn s. Half an electron was taken from each of O 2p and Sn 5s.", "The radii were scanned on a coarser k-mesh, where plain PBEsol gives a gap of 1.47 eV. Each shell was scanned with the other kept shells corrected. With O 2p's potential cut off at 0.98, 1.15 and 1.34 Å, the gap is 3.13, 3.30 and 3.24 eV, against 2.27 without it, so 1.19 Å was taken, at the peak of a curve through those. With Sn 5s's potential cut off at 2.43 and 2.85 Å, the gap is 3.10 and 3.31 eV, against 1.61 without it, so 2.85 Å was taken, though that is the largest radius that was tried.", "With the correction, the projection is 48% O p and 46% Sn s at the valence top, and 90% Ta d at the conduction bottom.", "Band gap in r²SCAN itself, by our DFT code in the ground state: 1.65 eV, indirect, from L to Γ."]}, "run_times": {"this_calculation": ["VASP, PBEsol-1/2 ground state and band-edge search, with the coarser runs that choose the correction (22 atoms, 3×3×3 k-mesh): 61 min on 16 vCPUs (AMD EPYC)."]}}